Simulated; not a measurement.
{"formula": "KLaTe2", "space_group": "R-3m", "property": "point defect", "of": {"defect": "Te vacancy"}, "method": {"name": "HSE06 supercell at one k-point, with the atoms held where r²SCAN+rVV10 left them after a search in PBEsol, and corrected for its size", "program": "VASP 6.6.1, with our DFT code for the band gap and the permittivities, and pydefect 0.10.1 for the correction", "known_error": "Seven anion vacancies' levels were 0.5 eV from measured ones on average."}, "notes": ["Charges from +2 to 0 were calculated, in a supercell of 48 atoms whose images lie 12.7 Å apart. There, at one mean-value k-point, away from Γ, VASP relaxed six defect structures with PBEsol, and then, with r²SCAN+rVV10, the best at each charge that the defect held. A relaxation stops, often at its first step in the second functional, once it is predicted to gain under 4 meV more in the first or 8 meV in the second, and that gain is counted. One that runs out of steps may have up to 50 meV left. The size correction (after Kumagai and Oba) uses a static permittivity of 7.5 to 13.7 by axis.", "The remaining notes are on the crystal's structure and ground state.", "The gap in r²SCAN+rVV10 is typically 20 to 30% too narrow, by our tests.", "With spin–orbit coupling a gap in r²SCAN+rVV10 is usually too narrow, so it needn't be nearer the real one than the gap without."], "caution": "Some of these results are doubtful; see the notes after them.", "values": {"host_band_gap_eV": 2.2, "stable_charges": [2, 1, 0], "further_charges_may_be_stable": true, "transition_levels": [{"charges": "+2/+1", "above_valence_band_eV": 1.54, "below_conduction_band_eV": 0.66}, {"charges": "+1/0", "above_valence_band_eV": null, "below_conduction_band_eV": null}]}, "structure": {"cell": {"a": 4.686, "c": 24.219}, "sites": [["K", "3a", 0, 0, 0], ["La", "3b", 0, 0, 0.5], ["Te", "6c", 0, 0, 0.2402]], "relaxed_in": "r²SCAN+rVV10", "starting_structure": "a measured one from the Crystallography Open Database"}, "ground_state": {"method": "r²SCAN+rVV10", "program": "our DFT code", "energy_above_hull_meV_per_atom": 0, "magnetic_order": "none"}, "notes_on_the_results": {"notes": ["VASP then ran HSE06 on three of the defect's structures and on the perfect cell, with the atoms held. Those are the states that were stable in r²SCAN or might become so, and the hybrid hasn't tested any other charge. The valence-band top is the perfect cell's highest level, moved by r²SCAN's step from its k-point to the true top, and the gap of 2.2 eV is HSE06's by our DFT code. These values leave out spin–orbit coupling, which narrows the ground state's gap by 0.25 eV.", "As the Fermi level rises through the gap, the defect's charge goes from +2 to +1, then 0. (+2/+1) lies 1.54 eV above the valence-band top and 0.66 eV below the conduction-band bottom. (+1/0) isn't settled: at a charge of 0, a further electron may well be held like the one before it, but this method can't show by how much. It isn't known whether the defect can turn negative.", "Counting from the valence-band top, the study from r²SCAN+rVV10's energies, in the same gap, has (+2/+1) at 1.32 eV; (+1/0) not settled.", "At a charge of +2, its 3 nearest La (at first 3.24 Å away) move about 0.3 Å outwards, and its 3 nearest K (at first 3.52 Å away) move about 0.15 Å outwards. At a charge of +1, with one unpaired electron and 68% of the atoms' spin on three La, its 3 nearest La (at first 3.24 Å away) move about 0.1 Å outwards, and its 3 nearest K (at first 3.52 Å away) move about 0.05 Å outwards.", "Much of the conduction-band bottom lies on La, whose 4f levels r²SCAN+rVV10 misplaces, so the defect's levels are less sure than usual.", "These further numbers aren't settled. By HSE06's own states, at +2, +1 and 0, (+1/0) lies 0.11 eV inside the conduction band. The energy of so spread an electron depends on the cell. At its one k-point, the perfect crystal's lowest empty level lies 0.13 eV above the conduction-band bottom, and the electron gains up to 0.07 eV by exchange with itself."]}, "run_times": {"this_property": ["Our DFT code, r²SCAN single point, 2 runs (4 atoms): 5 s (64 k-points) and 7 s (256 k-points) on 4 vCPUs (AMD EPYC).", "Our DFT code, r²SCAN single point with band energies, 2 runs (4 atoms, 64 k-points): 5 s (bands at 13 k-points) and 7 s (bands at 48 k-points) on 4 vCPUs (AMD EPYC).", "Our DFT code, HSE06 single point with band energies (4 atoms, 64 k-points, bands at 1 k-point): 24 s on 16 vCPUs (AMD EPYC).", "Our DFT code, r²SCAN single point with band energies (4 atoms, 108 k-points, bands at 4 k-points): 6 s on 4 vCPUs (AMD EPYC).", "Our DFT code, r²SCAN DFPT Γ-point phonons, permittivity and Born charges with their ground state (4 atoms, 108 k-points, further k-points of its own for the field's response): 29 s on 4 vCPUs (AMD EPYC).", "pydefect, finite-size charge corrections, 7 runs: 2 to 3 s each on 4 vCPUs (AMD EPYC), summing to 16 s.", "Its runs, timed or not, include those on the perfect crystal, and the semilocal search for the defect's structures."]}}